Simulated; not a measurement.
{"formula": "CuS", "space_group": "P6_3/mmc", "property": "Seebeck coefficient against doping and temperature", "of": {"carriers": "holes"}, "method": {"name": "Boltzmann equation at a constant relaxation time, on r²SCAN's bands with spin–orbit coupling", "program": "The DFT code and BoltzTraP2 26.3.1", "known_error": "In our tests on six undoped semimetals at 300 K, it had the wrong sign in four, and missed the measured coefficients by 9 to 177 μV/K. In later tests with the DFT code on ScAs and WSi₂, whose bands overlap by over 1 eV, it had the right signs, and missed their small coefficients by up to 7 μV/K. Our only test on a doped crystal whose bands overlap by over 0.1 eV in r²SCAN was Cu₃SbSe₄, which is really a semiconductor, and there it missed measured coefficients by up to 340 μV/K. Our checks add no k-points between the lines that a note describes, so a value can occasionally be off by several times what they show, above all where many bands cross near an edge, as in a supercell."}, "notes": ["Each mass is that of one parabolic band with as many holes and the same conductivity or Seebeck coefficient. Those are of the holes alone, and count the undoped crystal's own among them.", "The values without an axis are for grains of all orientations side by side.", "While one sign of carrier conducts, the coefficient depends on how the relaxation time changes with energy, and not on its length. The second set of values has scattering in proportion to the density of states, which in doped crystals missed measurements by more, nearly always falling short, and sometimes had the wrong sign. Among undoped semimetals it had the measured sign in CoSi, NbP, NbAs, TaAs and ScAs, but on r²SCAN's bands not in Fe₂VAl.", "Doping only moves the Fermi level in the static crystal's bands, which is crude at 10²¹ per cm³. Phonon drag and polarons are left out, and whether the crystal can be so doped or so heated isn't calculated.", "The remaining notes are on the crystal's structure and ground state.", "A real form can lie above another if it is made at high pressure or temperature. DFT can also misrank two forms, as r²SCAN puts rutile above anatase, and hcp Co above bcc."], "caution": "Some of these results are doubtful; see the notes after them.", "structure": {"cell": {"a": 3.771, "c": 16.34}, "sites": [["Cu", "2c", "1/3", "2/3", 0.25], ["Cu", "4f", "1/3", "2/3", 0.6071], ["S", "2d", "1/3", "2/3", 0.75], ["S", "4e", 0, 0, 0.0643]], "relaxed_in": "r²SCAN", "starting_structure": "a measured one from the Crystallography Open Database"}, "values": {"net_doping_per_cm3": [1e+18, 1e+19, 1e+20, 1e+21], "seebeck_coefficient_microvolt_per_K": {"300 K": [8, 8, 8, 7], "600 K": [16, 16, 16, 14], "900 K": [24, 24, 24, 21]}, "seebeck_coefficient_with_scattering_by_density_of_states_microvolt_per_K": {"300 K": [2, 2, 2, 0], "600 K": [3, 3, 3, 1], "900 K": [5, 5, 4, 0]}, "seebeck_coefficient_by_axis_microvolt_per_K": {"a": {"300 K": [8, 8, 8, 7], "600 K": [16, 16, 16, 14], "900 K": [24, 24, 24, 21]}, "c": {"300 K": [7, 7, 8, 8], "600 K": [16, 16, 16, 18], "900 K": [27, 27, 27, 31]}}, "conductivity_over_relaxation_time_1e18_per_ohm_m_s": {"300 K": [240, 240, 240, 250], "600 K": [230, 230, 240, 250], "900 K": [230, 230, 230, 250]}, "conductivity_over_relaxation_time_by_axis_1e18_per_ohm_m_s": {"a": {"300 K": [330, 330, 340, 360], "600 K": [330, 330, 330, 350], "900 K": [330, 330, 330, 350]}, "c": {"300 K": [39, 39, 40, 42], "600 K": [40, 40, 40, 42], "900 K": [40, 40, 40, 43]}}, "undoped_seebeck_coefficient_microvolt_per_K": {"300 K": 8, "600 K": 16, "900 K": 24}, "undoped_seebeck_coefficient_with_scattering_by_density_of_states_microvolt_per_K": {"300 K": 2, "600 K": 3, "900 K": 5}, "undoped_seebeck_coefficient_by_axis_microvolt_per_K": {"a": {"300 K": 8, "600 K": 16, "900 K": 24}, "c": {"300 K": 7, "600 K": 16, "900 K": 27}}, "undoped_conductivity_over_relaxation_time_1e18_per_ohm_m_s": {"300 K": 240, "600 K": 230, "900 K": 230}, "undoped_conductivity_over_relaxation_time_by_axis_1e18_per_ohm_m_s": {"a": {"300 K": 330, "600 K": 330, "900 K": 330}, "c": {"300 K": 39, "600 K": 40, "900 K": 40}}, "undoped_carriers_of_each_sign_per_cm3": {"300 K": 7e+21, "600 K": 7e+21, "900 K": 7e+21}, "fermi_level_below_the_valence_band_top_eV": {"300 K": [1.02, 1.02, 1.03, 1.08], "600 K": [1.02, 1.02, 1.03, 1.08], "900 K": [1.02, 1.02, 1.02, 1.07]}, "conductivity_mass_in_electron_masses": {"300 K": [1.0, 1.0, 1.0, 1.1], "600 K": [1.0, 1.0, 1.0, 1.1], "900 K": [1.0, 1.0, 1.0, 1.1]}, "seebeck_mass_in_electron_masses": {"300 K": [1.0, 1.0, 1.0, 1.0], "600 K": [1.1, 1.1, 1.1, 1.0], "900 K": [1.1, 1.1, 1.1, 1.0]}, "highest_power_factor_over_relaxation_time_1e10_W_per_m_K2_s": {"300 K": 1.5, "600 K": 6.0, "900 K": 13}, "doping_at_that_power_factor_per_cm3": {"300 K": 1e+17, "600 K": 1e+17, "900 K": 1e+17}, "seebeck_coefficient_at_that_power_factor_microvolt_per_K": {"300 K": 8, "600 K": 16, "900 K": 24}, "overlap_of_these_bands_eV": 1.68}, "ground_state": {"method": "r²SCAN", "program": "dft", "energy_above_hull_meV_per_atom": 8, "magnetic_order": "none"}, "notes_on_the_results": {"notes": ["The undoped crystal's own electrons and holes change the coefficient by 10 μV/K or more up to 10²¹ per cm³ at 300 K, up to 10²¹ at 600 K and up to 10²¹ at 900 K, and the second set's often at heavier doping and lower temperature too. Those values hang on the overlap, and on giving electrons and holes the same relaxation time. r²SCAN can close a real gap. HSE06 gives these bands no gap.", "The bands have an overlap of 1.68 eV, against an overlap of 1.74 eV without spin–orbit coupling. A narrow gap or an overlap can change much with the method, and these results with it.", "The sums count the calculated bands' states within 1.2 eV of the band edges, with BoltzTraP2's limit on the Fermi function's argument (fd._FD_XMAX) set to 60. For the second set, our script finds the mean squared velocity at each energy in bins of 0.005 meV, on up to eight randomly shifted k-meshes.", "BoltzTraP2 interpolated the bands from 1,269 k-points that symmetry leaves distinct, and misses further points in and around the overlap by about 1 meV. The crystal's lattice planes lie up to 16.3 Å apart, so each k-point near a band edge was put on a line of 12 across the zone, at right angles to those planes. As a check, the sums were repeated with lines of half as many, and with a Fourier series that is smoother from one line to the next, and on a coarser mesh of the interpolated bands, each time with other random shifts. That changes the given tables of Seebeck coefficients and conductivities by 3% or less, with a coefficient's size taken as at least 86 μV/K and at most 500.", "If the real crystal has a gap, even HSE06 may leave it too narrow or closed, since the structure was relaxed without one, which can move the bonds that set it.", "The undoped values hang on the overlap, and the coefficient above all on the assumption that electrons and holes have the same relaxation time.", "The highest power factor is sought among the dopings of 10¹⁷ to 10²¹ per cm³ that give the coefficient the carriers' own sign, and leave the Fermi level within 0.5 eV of the overlap. At 300, 600 and 900 K it is still rising at one of those limits. At 300, 600 and 900 K its coefficient is under 100 μV/K in size, so the carriers' own conduction of heat would leave a poor thermoelectric.", "The remaining notes are on the crystal's structure and ground state.", "The crystal lies 8 meV per atom above another structure of this formula, one from our own calculations in space group R-3m."]}, "run_times": {"this_property": ["r²SCAN+SOC single point with band energies, 4 runs (12 atoms, 363 k-points): from 19 s (bands at 69 k-points) to 45 s (bands at 248 k-points) on 16 vCPUs (AMD EPYC), summing to 2.2 min.", "r²SCAN+SOC single point with band energies, 4 runs (12 atoms, 363 k-points, bands at 197 k-points): 59 s to 1.8 min each on 16 vCPUs (Intel Xeon), summing to 5.8 min.", "BoltzTraP2, band interpolation and Boltzmann transport, 4 runs (12 atoms, 16 bands): from 60 s to 2.6 min (both of those: 1,269 irreducible k-points) on 4 vCPUs (AMD EPYC), summing to 7.5 min.", "Together these used 2.6 vCPU-hours."]}}